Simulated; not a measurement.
{"series": "Zr on Ge's site in different crystals", "what_changes": "the host, in order of its band gap", "about": "These values are gathered from the members' own records, and the series may have further members that aren't given here. A pair of members is compared in the methods that have both. The methods disagree on it if two put it in opposite orders, each by more than any stated margin, and it's otherwise too close to tell if one is within that margin. Signs are counted likewise. A percentage is null where the mean size is within the margin. Agreement between methods doesn't show that they're right.", "quantities": [{"quantity": "the donor level, at which it stops being positive, in eV below the conduction-band bottom", "methods_and_checks": ["Each member is one guest atom in a supercell at one k-point, corrected for the cell's size, and usually by a larger cell in r²SCAN, which in narrow gaps has four. With VASP its structures were searched for in PBEsol and relaxed in r²SCAN, with rVV10 where that is named. The hybrids HSE06 and DD-RSH-CAM, in our DFT code, start mainly from those and from each other's, and r²SCAN's levels are set against HSE06's band edges, so the three aren't independent. Spin–orbit coupling is left out. Where an element has several sites, members may be on different ones. A value that isn't settled is left out, and the members' own records have further doubts. On 104 measured levels r²SCAN was 14% of the gap off on average, which passed our mark. It missed on 3d metals on a site and in Ge. On 105 measured levels HSE06 was 13% of the gap off on average, which passed our mark. It missed on 3d metals on a site, on interstitials and in Ge. On 98 measured levels DD-RSH-CAM was 16% of the gap off on average, which passed our mark. It missed on 3d metals on a site, on interstitials, in Ge, on single acceptors, on interstitial hydrogen and on 3d metals. The tests of the method as it's run here weren't blind: the calculation, and our rules for which values count, were refined after results on those cases had been seen, though nothing was fitted to them. In earlier blind tests against measurement, all three passed our mark on hydrogen and missed it on single donors, and r²SCAN passed it on 3d metals and missed it on single acceptors. A level in the gap is never negative, so the tally of signs says nothing here."], "members": [{"member": "Ge (Fd-3m)", "note": "None is counted, though there may be one, in each method."}, {"member": "GeSi3 (P-4m2)", "note": "None was found in each method."}, {"member": "GeSi (F-43m)", "note": "None was found in each method."}, {"member": "GeSe (Pnma)", "note": "A spread carrier makes it less sure in HSE06 and DD-RSH-CAM. It isn't settled in r²SCAN+rVV10.", "HSE06": 0.09, "DD-RSH-CAM": 0.1}, {"member": "Ge4Se3S (P-1)", "r²SCAN+rVV10": 0.34, "HSE06": 0.24, "DD-RSH-CAM": 0.23}, {"member": "Ge4SeS3 (P-1)", "r²SCAN+rVV10": 0.38, "HSE06": 0.29, "DD-RSH-CAM": 0.27}, {"member": "GeSe2 (I-42d)", "note": "It is (+2/0) in DD-RSH-CAM. None is counted, though there may be one, in r²SCAN+rVV10 and HSE06.", "DD-RSH-CAM": 2.71}, {"member": "GeO2 (P4_2/mnm)", "note": "It rests on a trapped carrier's orbital in r²SCAN. None was found in HSE06.", "r²SCAN": 3.63, "DD-RSH-CAM": 4.3}, {"member": "GeO2 (P3_121)", "note": "It is (+2/0) in HSE06. It rests on a trapped carrier's orbital in r²SCAN.", "r²SCAN": 4.38, "HSE06": 4.94, "DD-RSH-CAM": 6.17}], "agreement": {"margin": 0.05, "all methods": {"on_each_member's_sign": {"agree": 5, "disagree": 0}, "on_each_pair's_order": {"agree": 6, "disagree": 0, "too_close_to_tell": 1}}, "HSE06 against DD-RSH-CAM": {"on_each_member's_sign": {"agree": 4, "disagree": 0}, "on_each_pair's_order": {"agree": 5, "disagree": 0, "too_close_to_tell": 1}, "mean_difference": -0.302, "mean_absolute_difference_as_percent_of_the_mean_size": 18.8, "mean_absolute_difference_in_changes_between_members_as_percent_of_their_mean_size": 20.7}, "r²SCAN+rVV10 against DD-RSH-CAM": {"on_each_member's_sign": {"agree": 2, "disagree": 0}, "on_each_pair's_order": {"agree": 0, "disagree": 0, "too_close_to_tell": 1}, "mean_difference": 0.11, "mean_absolute_difference_as_percent_of_the_mean_size": 44.0, "mean_absolute_difference_in_changes_between_members_as_percent_of_their_mean_size": null}, "r²SCAN against DD-RSH-CAM": {"on_each_member's_sign": {"agree": 2, "disagree": 0}, "on_each_pair's_order": {"agree": 1, "disagree": 0}, "mean_difference": -1.23, "mean_absolute_difference_as_percent_of_the_mean_size": 23.5, "mean_absolute_difference_in_changes_between_members_as_percent_of_their_mean_size": 59.9}}}, {"quantity": "the acceptor level, at which it turns negative, in eV above the valence-band top", "methods_and_checks": ["Each member is one guest atom in a supercell at one k-point, corrected for the cell's size, and usually by a larger cell in r²SCAN, which in narrow gaps has four. With VASP its structures were searched for in PBEsol and relaxed in r²SCAN, with rVV10 where that is named. The hybrids HSE06 and DD-RSH-CAM, in our DFT code, start mainly from those and from each other's, and r²SCAN's levels are set against HSE06's band edges, so the three aren't independent. Spin–orbit coupling is left out. Where an element has several sites, members may be on different ones. A value that isn't settled is left out, and the members' own records have further doubts. On 104 measured levels r²SCAN was 14% of the gap off on average, which passed our mark. It missed on 3d metals on a site and in Ge. On 105 measured levels HSE06 was 13% of the gap off on average, which passed our mark. It missed on 3d metals on a site, on interstitials and in Ge. On 98 measured levels DD-RSH-CAM was 16% of the gap off on average, which passed our mark. It missed on 3d metals on a site, on interstitials, in Ge, on single acceptors, on interstitial hydrogen and on 3d metals. The tests of the method as it's run here weren't blind: the calculation, and our rules for which values count, were refined after results on those cases had been seen, though nothing was fitted to them. In earlier blind tests against measurement, all three passed our mark on hydrogen and missed it on single donors, and r²SCAN passed it on 3d metals and missed it on single acceptors. A level in the gap is never negative, so the tally of signs says nothing here."], "members": [{"member": "Ge (Fd-3m)", "note": "None is counted, though there may be one, in r²SCAN and HSE06.", "DD-RSH-CAM": 0.66}, {"member": "GeSi3 (P-4m2)", "note": "None was found in each method."}, {"member": "GeSi (F-43m)", "note": "None was found in each method."}, {"member": "GeSe (Pnma)", "note": "None is counted, though there may be one, in each method."}, {"member": "Ge4Se3S (P-1)", "note": "None is counted, though there may be one, in each method."}, {"member": "Ge4SeS3 (P-1)", "note": "None is counted, though there may be one, in each method."}, {"member": "GeSe2 (I-42d)", "note": "It is (0/−2) in each method.", "r²SCAN+rVV10": 1.73, "HSE06": 1.81, "DD-RSH-CAM": 2.07}, {"member": "GeO2 (P4_2/mnm)", "note": "None was found in each method."}, {"member": "GeO2 (P3_121)", "note": "None is counted, though there may be one, in each method."}]}, {"quantity": "formation energy from the elements at 0 K, with the Fermi level in mid-gap, in eV", "methods_and_checks": ["The guest comes from its element at 0 K, and any atom that it replaces returns to its own, so no compound limits their chemical potentials. The Fermi level is in the middle of HSE06's gap, and each method has its own lowest charge there. The elements have r²SCAN's structures and magnetic orders in each method, but for weak moments and moves worth under 0.05 eV, and any change that r²SCAN found in a larger supercell is added in each. Unless it's noted otherwise, the r²SCAN and rev-vdW-DF2 values are VASP's, shifted by our DFT code's difference from it on single points in r²SCAN. The HSE06 value comes from the same code and supercells as its levels, with no dispersion forces. The rev-vdW-DF2 value comes from single points in VASP on r²SCAN's structures and spins, at each charge within 0.5 eV of the lowest in r²SCAN. HSE06's and rev-vdW-DF2's formation energies haven't been checked against measurements."], "members": [{"member": "Ge (Fd-3m)", "note": "HSE06's value rests on elemental Zr, and a hybrid is poorly suited to a metal with partly filled d bands.", "r²SCAN": 1.6, "HSE06": 1.79, "rev-vdW-DF2": 1.47}, {"member": "GeSi3 (P-4m2)", "note": "HSE06's value rests on elemental Zr, and a hybrid is poorly suited to a metal with partly filled d bands.", "r²SCAN": 2.19, "HSE06": 2.31, "rev-vdW-DF2": 2.09}, {"member": "GeSi (F-43m)", "note": "HSE06's value rests on elemental Zr, and a hybrid is poorly suited to a metal with partly filled d bands.", "r²SCAN": 2.16, "HSE06": 2.29, "rev-vdW-DF2": 2.07}, {"member": "GeSe (Pnma)", "note": "The charge in mid-gap is +1 in r²SCAN+rVV10, +1 in HSE06, +2 in rev-vdW-DF2. HSE06's value rests on elemental Zr, and a hybrid is poorly suited to a metal with partly filled d bands.", "r²SCAN+rVV10": -1.52, "HSE06": -1.58, "rev-vdW-DF2": -1.2}, {"member": "Ge4Se3S (P-1)", "note": "HSE06's value rests on elemental Zr, and a hybrid is poorly suited to a metal with partly filled d bands.", "r²SCAN+rVV10": -1.78, "HSE06": -1.81, "rev-vdW-DF2": -1.27}, {"member": "Ge4SeS3 (P-1)", "note": "HSE06's value rests on elemental Zr, and a hybrid is poorly suited to a metal with partly filled d bands.", "r²SCAN+rVV10": -1.85, "HSE06": -1.86, "rev-vdW-DF2": -1.31}, {"member": "GeSe2 (I-42d)", "note": "HSE06's value rests on elemental Zr, and a hybrid is poorly suited to a metal with partly filled d bands.", "r²SCAN+rVV10": -2.32, "HSE06": -2.19, "rev-vdW-DF2": -1.99}, {"member": "GeO2 (P4_2/mnm)", "note": "HSE06's value rests on elemental Zr, and a hybrid is poorly suited to a metal with partly filled d bands.", "r²SCAN": -4.28, "HSE06": -4.33, "rev-vdW-DF2": -3.8}, {"member": "GeO2 (P3_121)", "note": "HSE06's value rests on elemental Zr, and a hybrid is poorly suited to a metal with partly filled d bands.", "r²SCAN": -4.67, "HSE06": -4.47, "rev-vdW-DF2": -4.6}], "agreement": {"margin": 0.1, "all methods": {"on_each_member's_sign": {"agree": 9, "disagree": 0}, "on_each_pair's_order": {"agree": 33, "disagree": 0, "too_close_to_tell": 3}}, "rev-vdW-DF2 against HSE06": {"on_each_member's_sign": {"agree": 9, "disagree": 0}, "on_each_pair's_order": {"agree": 33, "disagree": 0, "too_close_to_tell": 3}, "mean_difference": 0.146, "mean_absolute_difference_as_percent_of_the_mean_size": 13.7, "mean_absolute_difference_in_changes_between_members_as_percent_of_their_mean_size": 14.1}, "r²SCAN against HSE06": {"on_each_member's_sign": {"agree": 5, "disagree": 0}, "on_each_pair's_order": {"agree": 9, "disagree": 0, "too_close_to_tell": 1}, "mean_difference": -0.118, "mean_absolute_difference_as_percent_of_the_mean_size": 4.5, "mean_absolute_difference_in_changes_between_members_as_percent_of_their_mean_size": 2.8}, "r²SCAN+rVV10 against HSE06": {"on_each_member's_sign": {"agree": 4, "disagree": 0}, "on_each_pair's_order": {"agree": 5, "disagree": 0, "too_close_to_tell": 1}, "mean_difference": -0.0075, "mean_absolute_difference_as_percent_of_the_mean_size": 3.1, "mean_absolute_difference_in_changes_between_members_as_percent_of_their_mean_size": 31.4}}}]}